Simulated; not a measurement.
{"material": "amorphous AlSmO₃ on GaN", "family": "amorphous insulators on GaN and silicon carbide", "design": {"channel": "GaN", "host": "Al", "guest": "Sm", "share": 0.5, "nitrogen": 0}, "what": "one periodic stack of amorphous AlSmO₃ and GaN(0001), with two interfaces", "formula": "Al23Ga120Sm23H18N120O78", "method": "Quenched from the melt with the learned potential PET-MAD, and partly relaxed in r²SCAN (our DFT code) with the channel's inner planes held. The barriers use this stack's line-up, HSE06 edges for the channel, and dielectric-dependent PBE0 edges for the vibrating glass. The channel is two mirrored halves, whose backs are capped with hydrogen and face each other across a gap.", "check_against_measurements": {"summary": "Barriers for holes were compared with 18 photoemission values from three groups, mostly of simple oxides on GaN. A change of insulator within one group's values was 0.63 eV off, against 1.03 eV for predicting no change, but among the metal oxides alone it was hardly better than predicting no change. Barriers for electrons failed the same check (1.6 eV off, no better than no change), and oxynitrides, the interface's own dipole and the other properties are unchecked.", "properties": {"barrier for holes": {"bar": "missed, with an error in a change of 0.63 eV, where 0.5 was allowed and predicting no change gives 1.03", "least_change_taken_as_resolved": "0.65 eV"}}, "failed": {"barrier for electrons": "an error in a change of 1.63 eV, against a bar of 0.50 and 1.60 for predicting no change"}}, "known_limit": "Against 12 measured cases on GaN and SiC, ten of this method's conduction edges were within about 0.8 eV, as often high as low. MgO's was about 3 eV too low, and that of an oxide of Al and Ti 1.5 eV too high. So a change in the barrier for electrons between insulators was no better than predicting none. Where our DFT code holds a lanthanide's 4f shell in the core, it uses pslibrary's PAW files with an added f projector. That projector was set by agreement with VASP, so a repeat in VASP isn't wholly independent.", "caveats": ["The learned potential treated Sm as Y. DFT has Sm with its 4f shell in the core, so the edges leave out any 4f levels.", "By our own rule, a cell is partly crystallised if its cations' strongest Bragg peak is over half a perfect crystal's. Glassy ones have 0.15 to 0.4 of it, and some lie between.", "The hybrid's gaps of these glasses can miss those of real films by about 2 eV either way. Silica's is 9.9 eV against a measured 8.9 (Afanas'ev and Stesmans, 2000), and MgO's barriers on GaN are 2.3 eV for holes and 0.1 for electrons, against a measured 1.2 and 2.8 (Supardan and colleagues, 2019)."], "against_photoemission": "This very pair wasn't compared. In the check's Al₂O₃ on GaN, the insulator's conduction edge over the channel's valence edge is 0.13 eV above the median of 3 series of measurements (whose values span 0.8 eV), and the barrier for holes is within 0.1 eV of the median of 2 series of measurements (whose values span 0.8 eV). In the check's Al₀.₆₄Ti₀.₃₆O₁.₆₈ on GaN, the insulator's conduction edge over the channel's valence edge is 1.55 eV above one group's measured value, and the barrier for holes is 0.66 eV above one group's measured value. This design may miss by another amount.", "quench_ps": 13.8, "partly_crystallised": false, "strongest_bragg_peak_of_the_cations": 0.234, "barriers_ev": {"electrons": 2.074, "holes": 1.0}, "r2scan_gap_at_one_k_point_ev": 2.257, "largest_force_left_ev_angstrom": 0.095, "structure_from_learned_potential": {"lattice_angstrom": [[9.567, 5.524, 0.0], [-9.567, 5.524, 0.0], [0.0, 0.0, 46.742]], "sites_fractional": [["Ga", 0.0063, 0.4974, 0.6024], ["Ga", 0.161, 0.8337, 0.6004], ["Ga", 0.9966, 0.9974, 0.6011], ["Ga", 0.1664, 0.326, 0.5995], ["Ga", 0.3298, 0.6586, 0.6013], ["Ga", 0.3289, 0.1623, 0.602], ["Ga", 0.4995, 0.4984, 0.6004], ["Ga", 0.6625, 0.8304, 0.6012], ["Ga", 0.494, 0.9946, 0.6004], ["Ga", 0.6571, 0.3214, 0.599], ["Ga", 0.8316, 0.6628, 0.5936], ["Ga", 0.8317, 0.1667, 0.6008], ["N", 0.166, 0.6667, 0.5873], ["N", 0.3285, 0.9983, 0.5863], ["N", 0.1638, 0.1594, 0.5864], ["N", 0.3336, 0.4968, 0.5863], ["N", 0.4951, 0.8272, 0.5872], ["N", 0.4947, 0.3301, 0.5864], ["N", 0.6655, 0.6653, 0.5862], ["N", 0.8295, 0.9973, 0.5872], ["N", 0.6627, 0.1601, 0.586], ["N", 0.8324, 0.4935, 0.5886], ["N", 0.9951, 0.8311, 0.5856], ["N", 0.0004, 0.3304, 0.5864], ["Ga", 0.167, 0.6669, 0.5454], ["Ga", 0.333, 0.0005, 0.545], ["Ga", 0.1669, 0.1658, 0.5449], ["Ga", 0.3333, 0.4999, 0.5448], ["Ga", 0.499, 0.8325, 0.5453], ["Ga", 0.4982, 0.3324, 0.5448], ["Ga", 0.665, 0.6669, 0.544], ["Ga", 0.833, 0.9999, 0.5454], ["Ga", 0.6662, 0.1649, 0.5446], ["Ga", 0.8339, 0.4975, 0.5446], ["Ga", 0.0013, 0.8351, 0.5438], ["Ga", 0.0001, 0.3327, 0.545], ["N", 0.0, 0.5, 0.531], ["N", 0.1667, 0.8333, 0.531], ["N", 0.0, 0.0, 0.531], ["N", 0.1667, 0.3333, 0.531], ["N", 0.3333, 0.6667, 0.531], ["N", 0.3333, 0.1667, 0.531], ["N", 0.5, 0.5, 0.531], ["N", 0.6667, 0.8333, 0.531], ["N", 0.5, 0.0, 0.531], ["N", 0.6667, 0.3333, 0.531], ["N", 0.8333, 0.6667, 0.531], ["N", 0.8333, 0.1667, 0.531], ["Ga", 0.0, 0.5, 0.4891], ["Ga", 0.1667, 0.8333, 0.4891], ["Ga", 0.0, 0.0, 0.4891], ["Ga", 0.1667, 0.3333, 0.4891], ["Ga", 0.3333, 0.6667, 0.4891], ["Ga", 0.3333, 0.1667, 0.4891], ["Ga", 0.5, 0.5, 0.4891], ["Ga", 0.6667, 0.8333, 0.4891], ["Ga", 0.5, 0.0, 0.4891], ["Ga", 0.6667, 0.3333, 0.4891], ["Ga", 0.8333, 0.6667, 0.4891], ["Ga", 0.8333, 0.1667, 0.4891], ["N", 0.1667, 0.6667, 0.4754], ["N", 0.3333, 1.0, 0.4754], ["N", 0.1667, 0.1667, 0.4754], ["N", 0.3333, 0.5, 0.4754], ["N", 0.5, 0.8333, 0.4754], ["N", 0.5, 0.3333, 0.4754], ["N", 0.6667, 0.6667, 0.4754], ["N", 0.8333, 1.0, 0.4754], ["N", 0.6667, 0.1667, 0.4754], ["N", 0.8333, 0.5, 0.4754], ["N", 0.0, 0.8333, 0.4754], ["N", 1.0, 0.3333, 0.4754], ["Ga", 0.1667, 0.6667, 0.4336], ["Ga", 0.3333, 1.0, 0.4336], ["Ga", 0.1667, 0.1667, 0.4336], ["Ga", 0.3333, 0.5, 0.4336], ["Ga", 0.5, 0.8333, 0.4336], ["Ga", 0.5, 0.3333, 0.4336], ["Ga", 0.6667, 0.6667, 0.4336], ["Ga", 0.8333, 1.0, 0.4336], ["Ga", 0.6667, 0.1667, 0.4336], ["Ga", 0.8333, 0.5, 0.4336], ["Ga", 0.0, 0.8333, 0.4336], ["Ga", 1.0, 0.3333, 0.4336], ["N", 0.0, 0.5, 0.4199], ["N", 0.1667, 0.8333, 0.4199], ["N", 0.0, 0.0, 0.4199], ["N", 0.1667, 0.3333, 0.4199], ["N", 0.3333, 0.6667, 0.4199], ["N", 0.3333, 0.1667, 0.4199], ["N", 0.5, 0.5, 0.4199], ["N", 0.6667, 0.8333, 0.4199], ["N", 0.5, 0.0, 0.4199], ["N", 0.6667, 0.3333, 0.4199], ["N", 0.8333, 0.6667, 0.4199], ["N", 0.8333, 0.1667, 0.4199], ["Ga", 0.0, 0.5, 0.378], ["Ga", 0.1667, 0.8333, 0.378], ["Ga", 0.0, 0.0, 0.378], ["Ga", 0.1667, 0.3333, 0.378], ["Ga", 0.3333, 0.6667, 0.378], ["Ga", 0.3333, 0.1667, 0.378], ["Ga", 0.5, 0.5, 0.378], ["Ga", 0.6667, 0.8333, 0.378], ["Ga", 0.5, 0.0, 0.378], ["Ga", 0.6667, 0.3333, 0.378], ["Ga", 0.8333, 0.6667, 0.378], ["Ga", 0.8333, 0.1667, 0.378], ["N", 0.1667, 0.6667, 0.3643], ["N", 0.3333, 1.0, 0.3643], ["N", 0.1667, 0.1667, 0.3643], ["N", 0.3333, 0.5, 0.3643], ["N", 0.5, 0.8333, 0.3643], ["N", 0.5, 0.3333, 0.3643], ["N", 0.6667, 0.6667, 0.3643], ["N", 0.8333, 1.0, 0.3643], ["N", 0.6667, 0.1667, 0.3643], ["N", 0.8333, 0.5, 0.3643], ["N", 0.0, 0.8333, 0.3643], ["N", 1.0, 0.3333, 0.3643], ["H", 0.3333, 1.0, 0.3425], ["H", 0.1667, 0.1667, 0.3425], ["H", 0.3333, 0.5, 0.3425], ["H", 0.5, 0.8333, 0.3425], ["H", 0.6667, 0.6667, 0.3425], ["H", 0.6667, 0.1667, 0.3425], ["H", 0.8333, 0.5, 0.3425], ["H", 0.0, 0.8333, 0.3425], ["H", 1.0, 0.3333, 0.3425], ["Ga", 0.0055, 0.5044, 0.0026], ["Ga", 0.1675, 0.8325, 0.0008], ["Ga", 0.0007, 0.9999, 0.0019], ["Ga", 0.1705, 0.3381, 0.0011], ["Ga", 0.336, 0.6676, 0.0029], ["Ga", 0.3337, 0.1692, 0.0008], ["Ga", 0.4983, 0.5004, 0.0003], ["Ga", 0.6692, 0.8351, 0.0011], ["Ga", 0.4974, 0.0037, 0.9969], ["Ga", 0.6731, 0.3357, 0.001], ["Ga", 0.8304, 0.6664, 0.0001], ["Ga", 0.837, 0.1667, 0.9966], ["N", 0.1699, 0.6692, 0.0157], ["N", 0.3332, 0.0022, 0.0137], ["N", 0.1671, 0.1687, 0.0144], ["N", 0.3346, 0.5001, 0.0156], ["N", 0.5028, 0.8398, 0.0126], ["N", 0.5037, 0.3349, 0.0132], ["N", 0.6653, 0.6663, 0.0142], ["N", 0.8351, 0.0031, 0.0141], ["N", 0.669, 0.1647, 0.0119], ["N", 0.8367, 0.503, 0.0147], ["N", 0.9991, 0.8318, 0.0134], ["N", 1.0, 0.3328, 0.0129], ["Ga", 0.167, 0.6671, 0.0566], ["Ga", 0.3339, 0.0003, 0.0553], ["Ga", 0.167, 0.167, 0.0559], ["Ga", 0.3336, 0.4997, 0.0565], ["Ga", 0.5008, 0.8353, 0.0551], ["Ga", 0.5006, 0.3338, 0.0554], ["Ga", 0.6665, 0.6665, 0.0557], ["Ga", 0.8336, 0.0012, 0.0556], ["Ga", 0.6671, 0.1655, 0.0545], ["Ga", 0.8336, 0.5006, 0.056], ["Ga", 0.9998, 0.8327, 0.0555], ["Ga", 0.9993, 0.3322, 0.0553], ["N", 0.0, 0.5, 0.0693], ["N", 0.1667, 0.8333, 0.0693], ["N", 0.0, 0.0, 0.0693], ["N", 0.1667, 0.3333, 0.0693], ["N", 0.3333, 0.6667, 0.0693], ["N", 0.3333, 0.1667, 0.0693], ["N", 0.5, 0.5, 0.0693], ["N", 0.6667, 0.8333, 0.0693], ["N", 0.5, 0.0, 0.0693], ["N", 0.6667, 0.3333, 0.0693], ["N", 0.8333, 0.6667, 0.0693], ["N", 0.8333, 0.1667, 0.0693], ["Ga", 0.0, 0.5, 0.1111], ["Ga", 0.1667, 0.8333, 0.1111], ["Ga", 0.0, 0.0, 0.1111], ["Ga", 0.1667, 0.3333, 0.1111], ["Ga", 0.3333, 0.6667, 0.1111], ["Ga", 0.3333, 0.1667, 0.1111], ["Ga", 0.5, 0.5, 0.1111], ["Ga", 0.6667, 0.8333, 0.1111], ["Ga", 0.5, 0.0, 0.1111], ["Ga", 0.6667, 0.3333, 0.1111], ["Ga", 0.8333, 0.6667, 0.1111], ["Ga", 0.8333, 0.1667, 0.1111], ["N", 0.1667, 0.6667, 0.1248], ["N", 0.3333, 1.0, 0.1248], ["N", 0.1667, 0.1667, 0.1248], ["N", 0.3333, 0.5, 0.1248], ["N", 0.5, 0.8333, 0.1248], ["N", 0.5, 0.3333, 0.1248], ["N", 0.6667, 0.6667, 0.1248], ["N", 0.8333, 1.0, 0.1248], ["N", 0.6667, 0.1667, 0.1248], ["N", 0.8333, 0.5, 0.1248], ["N", 0.0, 0.8333, 0.1248], ["N", 1.0, 0.3333, 0.1248], ["Ga", 0.1667, 0.6667, 0.1667], ["Ga", 0.3333, 1.0, 0.1667], ["Ga", 0.1667, 0.1667, 0.1667], ["Ga", 0.3333, 0.5, 0.1667], ["Ga", 0.5, 0.8333, 0.1667], ["Ga", 0.5, 0.3333, 0.1667], ["Ga", 0.6667, 0.6667, 0.1667], ["Ga", 0.8333, 1.0, 0.1667], ["Ga", 0.6667, 0.1667, 0.1667], ["Ga", 0.8333, 0.5, 0.1667], ["Ga", 0.0, 0.8333, 0.1667], ["Ga", 1.0, 0.3333, 0.1667], ["N", 0.0, 0.5, 0.1804], ["N", 0.1667, 0.8333, 0.1804], ["N", 0.0, 0.0, 0.1804], ["N", 0.1667, 0.3333, 0.1804], ["N", 0.3333, 0.6667, 0.1804], ["N", 0.3333, 0.1667, 0.1804], ["N", 0.5, 0.5, 0.1804], ["N", 0.6667, 0.8333, 0.1804], ["N", 0.5, 0.0, 0.1804], ["N", 0.6667, 0.3333, 0.1804], ["N", 0.8333, 0.6667, 0.1804], ["N", 0.8333, 0.1667, 0.1804], ["Ga", 0.0, 0.5, 0.2223], ["Ga", 0.1667, 0.8333, 0.2223], ["Ga", 0.0, 0.0, 0.2223], ["Ga", 0.1667, 0.3333, 0.2223], ["Ga", 0.3333, 0.6667, 0.2223], ["Ga", 0.3333, 0.1667, 0.2223], ["Ga", 0.5, 0.5, 0.2223], ["Ga", 0.6667, 0.8333, 0.2223], ["Ga", 0.5, 0.0, 0.2223], ["Ga", 0.6667, 0.3333, 0.2223], ["Ga", 0.8333, 0.6667, 0.2223], ["Ga", 0.8333, 0.1667, 0.2223], ["N", 0.1667, 0.6667, 0.2359], ["N", 0.3333, 1.0, 0.2359], ["N", 0.1667, 0.1667, 0.2359], ["N", 0.3333, 0.5, 0.2359], ["N", 0.5, 0.8333, 0.2359], ["N", 0.5, 0.3333, 0.2359], ["N", 0.6667, 0.6667, 0.2359], ["N", 0.8333, 1.0, 0.2359], ["N", 0.6667, 0.1667, 0.2359], ["N", 0.8333, 0.5, 0.2359], ["N", 0.0, 0.8333, 0.2359], ["N", 1.0, 0.3333, 0.2359], ["H", 0.3333, 1.0, 0.2578], ["H", 0.1667, 0.1667, 0.2578], ["H", 0.3333, 0.5, 0.2578], ["H", 0.5, 0.8333, 0.2578], ["H", 0.6667, 0.6667, 0.2578], ["H", 0.6667, 0.1667, 0.2578], ["H", 0.8333, 0.5, 0.2578], ["H", 0.0, 0.8333, 0.2578], ["H", 1.0, 0.3333, 0.2578], ["O", 0.3019, 0.2022, 0.7907], ["O", 0.0104, 0.0204, 0.9619], ["O", 0.9238, 0.8579, 0.7], ["O", 0.1289, 0.718, 0.6991], ["Sm", 0.3793, 0.862, 0.8232], ["O", 0.5146, 0.7785, 0.8071], ["Sm", 0.2818, 0.8001, 0.6612], ["Al", 0.2554, 0.7118, 0.7223], ["O", 0.7894, 0.8862, 0.7544], ["O", 0.2803, 0.2836, 0.8637], ["O", 0.7773, 0.9045, 0.8524], ["O", 0.6539, 0.8226, 0.6405], ["O", 0.8899, 0.5196, 0.9137], ["O", 0.8884, 0.7432, 0.808], ["Sm", 0.4805, 0.4589, 0.8681], ["O", 0.1045, 0.9617, 0.7704], ["Al", 0.4777, 0.132, 0.6607], ["Sm", 0.0441, 0.5351, 0.7745], ["O", 0.6211, 0.2948, 0.638], ["O", 0.3128, 0.4604, 0.6822], ["O", 0.1889, 0.3408, 0.9608], ["O", 0.9882, 0.9904, 0.6401], ["O", 0.054, 0.1286, 0.8176], ["Al", 0.3146, 0.9291, 0.9372], ["Sm", 0.3141, 0.6717, 0.8836], ["O", 0.2031, 0.7117, 0.8508], ["O", 0.4721, 0.0272, 0.9579], ["Sm", 0.6469, 0.6635, 0.9332], ["Al", 0.7657, 0.8158, 0.7192], ["Sm", 0.5444, 0.9899, 0.7125], ["O", 0.662, 0.6327, 0.7123], ["O", 0.4353, 0.0563, 0.8001], ["O", 0.0316, 0.4835, 0.6407], ["Sm", 0.1278, 0.979, 0.6733], ["O", 0.1947, 0.3289, 0.6382], ["O", 0.8079, 0.6368, 0.9606], ["Sm", 0.9065, 0.6418, 0.707], ["O", 0.4412, 0.5773, 0.9108], ["O", 0.4819, 0.3347, 0.681], ["Al", 0.3793, 0.1542, 0.8211], ["Sm", 0.6953, 0.4754, 0.8106], ["O", 0.3281, 0.0594, 0.9135], ["O", 0.5155, 0.315, 0.8343], ["O", 0.3494, 0.8658, 0.7433], ["O", 0.3207, 0.1846, 0.9612], ["O", 0.0104, 0.3774, 0.8066], ["O", 0.7025, 0.3516, 0.9616], ["O", 0.6276, 0.1564, 0.6824], ["Al", 0.1636, 0.1743, 0.9485], ["O", 0.3288, 0.4638, 0.7975], ["O", 0.7056, 0.8445, 0.9625], ["O", 0.7843, 0.4108, 0.7216], ["O", 0.6816, 0.8896, 0.6991], ["Sm", 0.7473, 0.8504, 0.807], ["O", 0.3149, 0.6424, 0.9644], ["Al", 0.8465, 0.9922, 0.9457], ["O", 0.1345, 0.7465, 0.797], ["Sm", 0.1529, 0.3416, 0.8348], ["Sm", 0.0625, 0.7804, 0.8419], ["O", 0.0308, 0.371, 0.8705], ["O", 0.5351, 0.5161, 0.6395], ["Sm", 0.1626, 0.3339, 0.7197], ["Sm", 0.3384, 0.0401, 0.7591], ["O", 0.0337, 0.3594, 0.6866], ["O", 0.7412, 0.6638, 0.8892], ["O", 0.2566, 0.0071, 0.8421], ["Al", 0.0108, 0.7852, 0.7793], ["O", 0.7853, 0.3359, 0.7813], ["Sm", 0.5151, 0.233, 0.934], ["O", 0.8268, 0.1706, 0.6398], ["O", 0.3493, 0.3478, 0.7404], ["O", 0.4779, 0.5122, 0.9615], ["O", 0.767, 0.2054, 0.8397], ["O", 0.1815, 0.5154, 0.9219], ["O", 0.7842, 0.2306, 0.8961], ["O", 0.5724, 0.4461, 0.7736], ["O", 0.3171, 0.6321, 0.6416], ["O", 0.0348, 0.1708, 0.7562], ["O", 0.3471, 0.0051, 0.686], ["Al", 0.723, 0.2698, 0.7458], ["O", 0.182, 0.8143, 0.9622], ["Al", 0.4507, 0.6064, 0.8177], ["Sm", 0.998, 0.3107, 0.9171], ["O", 0.5396, 0.1862, 0.7404], ["Al", 0.8359, 0.2366, 0.8048], ["Al", 0.6181, 0.4345, 0.6562], ["O", 0.5963, 0.4031, 0.9027], ["Al", 0.1777, 0.6516, 0.9448], ["O", 0.792, 0.0696, 0.7924], ["Al", 0.3081, 0.3012, 0.6651], ["Al", 0.8601, 0.3417, 0.8648], ["Al", 0.7707, 0.5182, 0.8897], ["Al", 0.3917, 0.3777, 0.7763], ["O", 0.4829, 0.8858, 0.8655], ["O", 0.7888, 0.5214, 0.6685], ["O", 0.7962, 0.9248, 0.9103], ["Sm", 0.8223, 0.9989, 0.662], ["O", 0.1335, 0.8355, 0.6389], ["O", 0.6042, 0.602, 0.8273], ["Sm", 0.695, 0.0279, 0.8718], ["O", 0.3297, 0.1663, 0.6423], ["O", 0.3948, 0.7561, 0.6971], ["Sm", 0.1935, 0.0819, 0.8817], ["Sm", 0.5624, 0.406, 0.7248], ["Al", 0.8367, 0.8455, 0.8807], ["Al", 0.1633, 0.4502, 0.6581], ["O", 0.2753, 0.7805, 0.918], ["O", 0.46, 0.9865, 0.6386], ["Al", 0.1097, 0.1141, 0.7841], ["O", 0.7616, 0.1365, 0.7367], ["O", 0.3577, 0.5551, 0.8502], ["Sm", 0.5091, 0.6667, 0.6737], ["O", 0.9449, 0.6518, 0.7544], ["O", 0.0056, 0.8779, 0.8766], ["O", 0.1797, 0.5486, 0.7404], ["O", 0.1017, 0.1752, 0.9143], ["O", 0.8258, 0.4833, 0.8564], ["Al", 0.8477, 0.0681, 0.757], ["Sm", 0.8343, 0.3368, 0.6701], ["Al", 0.8503, 0.5095, 0.9493], ["O", 0.1792, 0.1813, 0.6898], ["O", 0.8585, 0.1517, 0.9569], ["O", 0.0098, 0.5276, 0.9629], ["Al", 0.3265, 0.511, 0.9426]]}, "structure_after_r2scan": {"lattice_angstrom": [[9.567, 5.524, 0.0], [-9.567, 5.524, 0.0], [0.0, 0.0, 46.742]], "sites_fractional": [["Ga", 0.0108, 0.5007, 0.6022], ["Ga", 0.1623, 0.8359, 0.5991], ["Ga", 0.9978, 0.9984, 0.6008], ["Ga", 0.1687, 0.3272, 0.5988], ["Ga", 0.3342, 0.6596, 0.6005], ["Ga", 0.3306, 0.1636, 0.6015], ["Ga", 0.5011, 0.5, 0.5993], ["Ga", 0.6667, 0.8344, 0.6014], ["Ga", 0.4962, 0.9962, 0.5994], ["Ga", 0.659, 0.3232, 0.5985], ["Ga", 0.8337, 0.6649, 0.5943], ["Ga", 0.8339, 0.169, 0.5997], ["N", 0.1703, 0.6694, 0.5869], ["N", 0.3307, 0.0005, 0.5856], ["N", 0.1654, 0.1604, 0.586], ["N", 0.3351, 0.4973, 0.5856], ["N", 0.4984, 0.8289, 0.5868], ["N", 0.4966, 0.3315, 0.5859], ["N", 0.6682, 0.6681, 0.5861], ["N", 0.8321, 0.9999, 0.5866], ["N", 0.6642, 0.1621, 0.5854], ["N", 0.8351, 0.4955, 0.5886], ["N", 0.9957, 0.8325, 0.585], ["N", 0.0039, 0.3339, 0.5861], ["Ga", 0.1677, 0.6671, 0.5453], ["Ga", 0.3333, 0.0009, 0.5447], ["Ga", 0.1669, 0.1657, 0.5448], ["Ga", 0.3334, 0.4999, 0.5444], ["Ga", 0.4996, 0.8327, 0.5452], ["Ga", 0.4983, 0.3324, 0.5447], ["Ga", 0.6657, 0.6675, 0.5442], ["Ga", 0.8332, 0.0, 0.5452], ["Ga", 0.6663, 0.1652, 0.5444], ["Ga", 0.8342, 0.498, 0.5448], ["Ga", 0.0009, 0.8351, 0.5437], ["Ga", 0.0006, 0.3333, 0.5449], ["N", 0.0, 0.5, 0.531], ["N", 0.1667, 0.8333, 0.531], ["N", 0.0, 0.0, 0.531], ["N", 0.1667, 0.3333, 0.531], ["N", 0.3333, 0.6667, 0.531], ["N", 0.3333, 0.1667, 0.531], ["N", 0.5, 0.5, 0.531], ["N", 0.6667, 0.8333, 0.531], ["N", 0.5, 0.0, 0.531], ["N", 0.6667, 0.3333, 0.531], ["N", 0.8333, 0.6667, 0.531], ["N", 0.8333, 0.1667, 0.531], ["Ga", 0.0, 0.5, 0.4891], ["Ga", 0.1667, 0.8333, 0.4891], ["Ga", 0.0, 0.0, 0.4891], ["Ga", 0.1667, 0.3333, 0.4891], ["Ga", 0.3333, 0.6667, 0.4891], ["Ga", 0.3333, 0.1667, 0.4891], ["Ga", 0.5, 0.5, 0.4891], ["Ga", 0.6667, 0.8333, 0.4891], ["Ga", 0.5, 0.0, 0.4891], ["Ga", 0.6667, 0.3333, 0.4891], ["Ga", 0.8333, 0.6667, 0.4891], ["Ga", 0.8333, 0.1667, 0.4891], ["N", 0.1667, 0.6667, 0.4754], ["N", 0.3333, 1.0, 0.4754], ["N", 0.1667, 0.1667, 0.4754], ["N", 0.3333, 0.5, 0.4754], ["N", 0.5, 0.8333, 0.4754], ["N", 0.5, 0.3333, 0.4754], ["N", 0.6667, 0.6667, 0.4754], ["N", 0.8333, 1.0, 0.4754], ["N", 0.6667, 0.1667, 0.4754], ["N", 0.8333, 0.5, 0.4754], ["N", 0.0, 0.8333, 0.4754], ["N", 1.0, 0.3333, 0.4754], ["Ga", 0.1667, 0.6667, 0.4336], ["Ga", 0.3333, 1.0, 0.4336], ["Ga", 0.1667, 0.1667, 0.4336], ["Ga", 0.3333, 0.5, 0.4336], ["Ga", 0.5, 0.8333, 0.4336], ["Ga", 0.5, 0.3333, 0.4336], ["Ga", 0.6667, 0.6667, 0.4336], ["Ga", 0.8333, 1.0, 0.4336], ["Ga", 0.6667, 0.1667, 0.4336], ["Ga", 0.8333, 0.5, 0.4336], ["Ga", 0.0, 0.8333, 0.4336], ["Ga", 1.0, 0.3333, 0.4336], ["N", 0.0, 0.5, 0.4199], ["N", 0.1667, 0.8333, 0.4199], ["N", 0.0, 0.0, 0.4199], ["N", 0.1667, 0.3333, 0.4199], ["N", 0.3333, 0.6667, 0.4199], ["N", 0.3333, 0.1667, 0.4199], ["N", 0.5, 0.5, 0.4199], ["N", 0.6667, 0.8333, 0.4199], ["N", 0.5, 0.0, 0.4199], ["N", 0.6667, 0.3333, 0.4199], ["N", 0.8333, 0.6667, 0.4199], ["N", 0.8333, 0.1667, 0.4199], ["Ga", 0.0, 0.5, 0.378], ["Ga", 0.1667, 0.8333, 0.378], ["Ga", 0.0, 0.0, 0.378], ["Ga", 0.1667, 0.3333, 0.378], ["Ga", 0.3333, 0.6667, 0.378], ["Ga", 0.3333, 0.1667, 0.378], ["Ga", 0.5, 0.5, 0.378], ["Ga", 0.6667, 0.8333, 0.378], ["Ga", 0.5, 0.0, 0.378], ["Ga", 0.6667, 0.3333, 0.378], ["Ga", 0.8333, 0.6667, 0.378], ["Ga", 0.8333, 0.1667, 0.378], ["N", 0.1667, 0.6667, 0.3643], ["N", 0.3333, 1.0, 0.3643], ["N", 0.1667, 0.1667, 0.3643], ["N", 0.3333, 0.5, 0.3643], ["N", 0.5, 0.8333, 0.3643], ["N", 0.5, 0.3333, 0.3643], ["N", 0.6667, 0.6667, 0.3643], ["N", 0.8333, 1.0, 0.3643], ["N", 0.6667, 0.1667, 0.3643], ["N", 0.8333, 0.5, 0.3643], ["N", 0.0, 0.8333, 0.3643], ["N", 1.0, 0.3333, 0.3643], ["H", 0.3333, 1.0, 0.3425], ["H", 0.1667, 0.1667, 0.3425], ["H", 0.3333, 0.5, 0.3425], ["H", 0.5, 0.8333, 0.3425], ["H", 0.6667, 0.6667, 0.3425], ["H", 0.6667, 0.1667, 0.3425], ["H", 0.8333, 0.5, 0.3425], ["H", 0.0, 0.8333, 0.3425], ["H", 1.0, 0.3333, 0.3425], ["Ga", 0.0053, 0.5061, 0.003], ["Ga", 0.169, 0.8351, 0.0014], ["Ga", 0.9996, 0.0016, 0.0018], ["Ga", 0.1693, 0.3382, 0.0015], ["Ga", 0.3354, 0.6682, 0.003], ["Ga", 0.3312, 0.1659, 0.9994], ["Ga", 0.4957, 0.4994, 0.0007], ["Ga", 0.6666, 0.8346, 0.0017], ["Ga", 0.4988, 0.0037, 0.998], ["Ga", 0.6719, 0.3369, 0.0009], ["Ga", 0.8309, 0.6685, 0.0009], ["Ga", 0.8339, 0.1674, 0.9974], ["N", 0.1698, 0.6704, 0.0159], ["N", 0.3346, 0.0031, 0.0141], ["N", 0.1664, 0.1694, 0.0144], ["N", 0.3327, 0.5004, 0.0158], ["N", 0.5016, 0.839, 0.0135], ["N", 0.5011, 0.3333, 0.0127], ["N", 0.6641, 0.6661, 0.0144], ["N", 0.8338, 0.0036, 0.0142], ["N", 0.6688, 0.1671, 0.0126], ["N", 0.8363, 0.5044, 0.0149], ["N", 1.0, 0.8346, 0.0135], ["N", 0.9987, 0.3335, 0.0129], ["Ga", 0.1672, 0.6674, 0.0567], ["Ga", 0.3342, 0.0008, 0.0554], ["Ga", 0.1672, 0.1671, 0.0558], ["Ga", 0.3333, 0.4998, 0.0566], ["Ga", 0.5005, 0.8351, 0.0554], ["Ga", 0.4998, 0.333, 0.055], ["Ga", 0.6661, 0.6663, 0.0558], ["Ga", 0.8335, 0.0012, 0.0557], ["Ga", 0.667, 0.166, 0.0548], ["Ga", 0.8334, 0.5006, 0.0561], ["Ga", 0.0001, 0.8333, 0.0556], ["Ga", 0.9992, 0.3323, 0.0553], ["N", 0.0, 0.5, 0.0693], ["N", 0.1667, 0.8333, 0.0693], ["N", 0.0, 0.0, 0.0693], ["N", 0.1667, 0.3333, 0.0693], ["N", 0.3333, 0.6667, 0.0693], ["N", 0.3333, 0.1667, 0.0693], ["N", 0.5, 0.5, 0.0693], ["N", 0.6667, 0.8333, 0.0693], ["N", 0.5, 0.0, 0.0693], ["N", 0.6667, 0.3333, 0.0693], ["N", 0.8333, 0.6667, 0.0693], ["N", 0.8333, 0.1667, 0.0693], ["Ga", 0.0, 0.5, 0.1111], ["Ga", 0.1667, 0.8333, 0.1111], ["Ga", 0.0, 0.0, 0.1111], ["Ga", 0.1667, 0.3333, 0.1111], ["Ga", 0.3333, 0.6667, 0.1111], ["Ga", 0.3333, 0.1667, 0.1111], ["Ga", 0.5, 0.5, 0.1111], ["Ga", 0.6667, 0.8333, 0.1111], ["Ga", 0.5, 0.0, 0.1111], ["Ga", 0.6667, 0.3333, 0.1111], ["Ga", 0.8333, 0.6667, 0.1111], ["Ga", 0.8333, 0.1667, 0.1111], ["N", 0.1667, 0.6667, 0.1248], ["N", 0.3333, 1.0, 0.1248], ["N", 0.1667, 0.1667, 0.1248], ["N", 0.3333, 0.5, 0.1248], ["N", 0.5, 0.8333, 0.1248], ["N", 0.5, 0.3333, 0.1248], ["N", 0.6667, 0.6667, 0.1248], ["N", 0.8333, 1.0, 0.1248], ["N", 0.6667, 0.1667, 0.1248], ["N", 0.8333, 0.5, 0.1248], ["N", 0.0, 0.8333, 0.1248], ["N", 1.0, 0.3333, 0.1248], ["Ga", 0.1667, 0.6667, 0.1667], ["Ga", 0.3333, 1.0, 0.1667], ["Ga", 0.1667, 0.1667, 0.1667], ["Ga", 0.3333, 0.5, 0.1667], ["Ga", 0.5, 0.8333, 0.1667], ["Ga", 0.5, 0.3333, 0.1667], ["Ga", 0.6667, 0.6667, 0.1667], ["Ga", 0.8333, 1.0, 0.1667], ["Ga", 0.6667, 0.1667, 0.1667], ["Ga", 0.8333, 0.5, 0.1667], ["Ga", 0.0, 0.8333, 0.1667], ["Ga", 1.0, 0.3333, 0.1667], ["N", 0.0, 0.5, 0.1804], ["N", 0.1667, 0.8333, 0.1804], ["N", 0.0, 0.0, 0.1804], ["N", 0.1667, 0.3333, 0.1804], ["N", 0.3333, 0.6667, 0.1804], ["N", 0.3333, 0.1667, 0.1804], ["N", 0.5, 0.5, 0.1804], ["N", 0.6667, 0.8333, 0.1804], ["N", 0.5, 0.0, 0.1804], ["N", 0.6667, 0.3333, 0.1804], ["N", 0.8333, 0.6667, 0.1804], ["N", 0.8333, 0.1667, 0.1804], ["Ga", 0.0, 0.5, 0.2223], ["Ga", 0.1667, 0.8333, 0.2223], ["Ga", 0.0, 0.0, 0.2223], ["Ga", 0.1667, 0.3333, 0.2223], ["Ga", 0.3333, 0.6667, 0.2223], ["Ga", 0.3333, 0.1667, 0.2223], ["Ga", 0.5, 0.5, 0.2223], ["Ga", 0.6667, 0.8333, 0.2223], ["Ga", 0.5, 0.0, 0.2223], ["Ga", 0.6667, 0.3333, 0.2223], ["Ga", 0.8333, 0.6667, 0.2223], ["Ga", 0.8333, 0.1667, 0.2223], ["N", 0.1667, 0.6667, 0.2359], ["N", 0.3333, 1.0, 0.2359], ["N", 0.1667, 0.1667, 0.2359], ["N", 0.3333, 0.5, 0.2359], ["N", 0.5, 0.8333, 0.2359], ["N", 0.5, 0.3333, 0.2359], ["N", 0.6667, 0.6667, 0.2359], ["N", 0.8333, 1.0, 0.2359], ["N", 0.6667, 0.1667, 0.2359], ["N", 0.8333, 0.5, 0.2359], ["N", 0.0, 0.8333, 0.2359], ["N", 1.0, 0.3333, 0.2359], ["H", 0.3333, 1.0, 0.2578], ["H", 0.1667, 0.1667, 0.2578], ["H", 0.3333, 0.5, 0.2578], ["H", 0.5, 0.8333, 0.2578], ["H", 0.6667, 0.6667, 0.2578], ["H", 0.6667, 0.1667, 0.2578], ["H", 0.8333, 0.5, 0.2578], ["H", 0.0, 0.8333, 0.2578], ["H", 1.0, 0.3333, 0.2578], ["O", 0.2702, 0.2048, 0.7956], ["O", 0.9973, 0.023, 0.9618], ["O", 0.9176, 0.8689, 0.7009], ["O", 0.1273, 0.7342, 0.699], ["Sm", 0.3626, 0.8672, 0.8202], ["O", 0.4995, 0.7733, 0.8066], ["Sm", 0.2775, 0.7923, 0.6593], ["Al", 0.2488, 0.72, 0.7226], ["O", 0.7844, 0.8912, 0.7548], ["O", 0.2853, 0.2466, 0.8549], ["O", 0.7721, 0.899, 0.8539], ["O", 0.6642, 0.8349, 0.6405], ["O", 0.893, 0.5265, 0.9145], ["O", 0.8773, 0.7349, 0.808], ["Sm", 0.4822, 0.453, 0.8664], ["O", 0.0879, 0.9557, 0.7697], ["Al", 0.4792, 0.1314, 0.6594], ["Sm", 0.0465, 0.5344, 0.7757], ["O", 0.6209, 0.2971, 0.6373], ["O", 0.3123, 0.4589, 0.6822], ["O", 0.1831, 0.3386, 0.961], ["O", 0.989, 0.9926, 0.6395], ["O", 0.0016, 0.0862, 0.8167], ["Al", 0.3262, 0.9397, 0.9393], ["Sm", 0.3121, 0.6707, 0.8829], ["O", 0.1893, 0.6931, 0.8492], ["O", 0.486, 0.0232, 0.959], ["Sm", 0.6413, 0.6572, 0.9335], ["Al", 0.7602, 0.8213, 0.7201], ["Sm", 0.5372, 0.9911, 0.7132], ["O", 0.6622, 0.6382, 0.7135], ["O", 0.4155, 0.0736, 0.8006], ["O", 0.0474, 0.4989, 0.6404], ["Sm", 0.1269, 0.9732, 0.6742], ["O", 0.1988, 0.3301, 0.6373], ["O", 0.8146, 0.6459, 0.9615], ["Sm", 0.8999, 0.6487, 0.7076], ["O", 0.4309, 0.5642, 0.9108], ["O", 0.4798, 0.3386, 0.68], ["Al", 0.3567, 0.1621, 0.826], ["Sm", 0.6952, 0.4778, 0.8077], ["O", 0.3678, 0.0675, 0.9126], ["O", 0.5235, 0.3158, 0.8341], ["O", 0.334, 0.8707, 0.7444], ["O", 0.2945, 0.149, 0.9609], ["O", 0.994, 0.364, 0.8078], ["O", 0.7156, 0.3605, 0.9623], ["O", 0.6281, 0.1572, 0.6809], ["Al", 0.1576, 0.1713, 0.9491], ["O", 0.3111, 0.4684, 0.7939], ["O", 0.6928, 0.8429, 0.9629], ["O", 0.7852, 0.4117, 0.7197], ["O", 0.6744, 0.8894, 0.6997], ["Sm", 0.7421, 0.8507, 0.807], ["O", 0.316, 0.6442, 0.9645], ["Al", 0.8323, 0.9902, 0.9469], ["O", 0.1282, 0.7487, 0.7975], ["Sm", 0.1347, 0.3158, 0.8339], ["Sm", 0.0414, 0.7624, 0.8442], ["O", 0.01, 0.3452, 0.8711], ["O", 0.5346, 0.5176, 0.6381], ["Sm", 0.1557, 0.3316, 0.7202], ["Sm", 0.3298, 0.0613, 0.7581], ["O", 0.0342, 0.3524, 0.6844], ["O", 0.7401, 0.6666, 0.8882], ["O", 0.2453, 0.9896, 0.8435], ["Al", 0.0033, 0.782, 0.7801], ["O", 0.7831, 0.3398, 0.7796], ["Sm", 0.5868, 0.2223, 0.9258], ["O", 0.832, 0.1824, 0.6381], ["O", 0.3303, 0.3007, 0.7419], ["O", 0.4689, 0.5081, 0.9623], ["O", 0.7522, 0.2084, 0.8394], ["O", 0.1791, 0.5197, 0.9225], ["O", 0.7613, 0.2367, 0.8967], ["O", 0.5509, 0.4454, 0.7735], ["O", 0.3272, 0.6301, 0.6403], ["O", 0.0249, 0.1711, 0.7581], ["O", 0.3527, 0.0085, 0.6853], ["Al", 0.7301, 0.2741, 0.744], ["O", 0.1879, 0.8204, 0.9629], ["Al", 0.4344, 0.6007, 0.8166], ["Sm", 0.9942, 0.312, 0.9191], ["O", 0.5475, 0.1891, 0.7401], ["Al", 0.8174, 0.2339, 0.8043], ["Al", 0.6149, 0.436, 0.6551], ["O", 0.6054, 0.4095, 0.9028], ["Al", 0.1823, 0.6604, 0.9453], ["O", 0.7632, 0.0692, 0.7905], ["Al", 0.3069, 0.3, 0.6645], ["Al", 0.8513, 0.3414, 0.8642], ["Al", 0.7764, 0.5272, 0.8902], ["Al", 0.37, 0.3676, 0.7768], ["O", 0.4732, 0.8832, 0.8641], ["O", 0.7854, 0.5314, 0.6669], ["O", 0.7926, 0.9305, 0.9111], ["Sm", 0.8345, 0.018, 0.6642], ["O", 0.1282, 0.8345, 0.637], ["O", 0.5901, 0.5989, 0.8261], ["Sm", 0.6859, 0.0239, 0.8713], ["O", 0.3329, 0.1674, 0.6416], ["O", 0.3858, 0.7533, 0.6981], ["Sm", 0.2041, 0.0709, 0.8855], ["Sm", 0.5583, 0.4029, 0.7249], ["Al", 0.8366, 0.85, 0.8825], ["Al", 0.1691, 0.4504, 0.6575], ["O", 0.277, 0.7889, 0.9186], ["O", 0.4606, 0.9871, 0.6373], ["Al", 0.0855, 0.0989, 0.785], ["O", 0.7765, 0.1496, 0.7336], ["O", 0.3398, 0.5316, 0.849], ["Sm", 0.5163, 0.6723, 0.674], ["O", 0.9323, 0.6442, 0.7561], ["O", 0.0031, 0.8761, 0.881], ["O", 0.1736, 0.5523, 0.7385], ["O", 0.1123, 0.1847, 0.914], ["O", 0.8351, 0.4936, 0.8573], ["Al", 0.8395, 0.0716, 0.7573], ["Sm", 0.8355, 0.3459, 0.6701], ["Al", 0.8586, 0.5214, 0.9504], ["O", 0.1755, 0.1817, 0.6885], ["O", 0.8415, 0.15, 0.957], ["O", 0.0152, 0.5345, 0.9634], ["Al", 0.3218, 0.5085, 0.9431]]}, "definitions": "The barrier for holes is the channel's valence edge less the insulator's, and that for electrons is the insulator's conduction edge less the channel's. By our own rule, the glass's valence edge passes over one filled level for every 20 anions, which in oxides usually puts it 0.2 to 0.7 eV under the highest, and with nitrogen can put it further. Its conduction edge passes over up to as many empty levels that are spread over fewer than ten atoms.", "run_times": ["r²SCAN and HSE06 on the channel's crystal in our DFT code (4 atoms): 11 s on 16 vCPUs (Intel Xeon).", "melt, quench and vibrations of the glass with PET-MAD, 6 runs (105 atoms): 2,243 to 2,611 s each on 4 vCPUs (AMD EPYC).", "r²SCAN relaxation of the glass in our DFT code, 6 runs (105 atoms): 200 to 678 s each on 16 vCPUs (AMD EPYC, Intel Xeon).", "levels of the glass in our DFT code, once with HSE06 and twice with dielectric-dependent PBE0, 6 runs (105 atoms): 163 to 250 s each on 16 vCPUs (AMD EPYC).", "melt and quench of the insulator on the channel with PET-MAD, 10 runs (292 atoms): 1,273 to 4,472 s each on 16 vCPUs (AMD EPYC).", "r²SCAN relaxation of the stack in our DFT code, 10 runs (382 atoms): 460 to 1,142 s each on 16 vCPUs (AMD EPYC, Intel Xeon)."]}